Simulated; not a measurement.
{"formula": "LaFe4Sb12", "space_group": "Im-3", "property": "sound speeds, the Debye temperature, and rough estimates of the thermal conductivity", "method": {"name": "Christoffel's equation for sound, starting from the crystal as relaxed in revPBE+D3", "program": "dft", "run_in": "revPBE+D3", "by_quantity": ["Debye temperature, longitudinal speed of sound, transverse speed of sound: revPBE+D3, from the elastic constants"], "in_general": "The elastic constants, from strained cells in the ground state's own method, give the speeds and the Debye temperature. Cahill's model gives the conductivity of a glass, and Slack's formula a rough one for the crystal, with no scattering calculated and the anharmonicity guessed from Poisson's ratio. In our test on 51 measured crystals, with r²SCAN's elastic constants, Slack's was typically off by a factor of 2.6, either way. The ground state's own program gives the stresses. Our own scripts fit the elastic constants to them, and apply the published formulas."}, "structure": {"cell": {"a": 9.012}, "sites": [["La", "2a", 0, 0, 0], ["Fe", "8c", 0.25, 0.25, 0.25], ["Sb", "24g", 0, 0.1626, 0.3366]], "relaxed_in": "revPBE+D3", "starting_structure": "a calculated one from the Materials Project"}, "values": {"longitudinal_sound_speed_of_a_polycrystal_in_km/s": 4.77, "shear_sound_speed_of_a_polycrystal_in_km/s": 2.8, "Debye_mean_of_the_sound_speeds_in_km/s": 3.07, "highest_sound_speed_in_any_direction_in_km/s": 5.24, "lowest_sound_speed_in_any_direction_in_km/s": 2.46, "acoustic_impedance_of_a_polycrystal_in_MRayl": 39.5, "Debye_temperature_from_the_elastic_constants_in_K": 329, "least_lattice_thermal_conductivity_at_300_K_by_Cahill's_model_in_W/(m_K)": 0.69, "lattice_thermal_conductivity_at_300_K_by_Slack's_formula_in_W/(m_K)": null}, "notes_on_the_results": {"notes": ["Sound, from the elastic constants by the DFT code's revPBE+D3: in a polycrystal 4.77 km/s lengthwise and 2.80 in shear, from a bulk modulus of 102 GPa, a shear modulus of 64.8 GPa and a density of 8.27 g/cm³. Its acoustic impedance is 39.5 MRayl.", "The three waves' speeds in km/s are 5.24, 2.46 and 2.46 along a. Over all directions they range from 2.46 to 5.24.", "Debye temperature: 329 K, from a mean speed of 3.07 km/s, which is over the single crystal's directions and weights the slowest waves most.", "Cahill's model gives 0.69 W/(m K) at 300 K for the conductivity that its lattice would have as a glass, which is roughly the least that it could have.", "In revPBE+D3 it is a metal, whose electrons carry and scatter heat, so Slack's estimate is left out."]}, "run_times": {"this_calculation": ["revPBE+D3 relaxation in a fixed cell for the elastic constants, 3 runs (17 atoms, 9×9×9 k-mesh, spin-polarised): from 54 s (3 steps) to 8.8 min (5 steps) on 16 vCPUs (AMD EPYC), summing to 17 min."]}}